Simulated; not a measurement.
{"formula": "Ag3AuSeS", "space_group": "I2_13", "property": "point defect", "of": {"defect": "Au vacancy"}, "method": {"name": "HSE06 supercell at one k-point, with the atoms held where r²SCAN left them after a search in PBEsol, and corrected for its size", "program": "VASP 6.6.1, with our DFT code for the band gap and the permittivities, and pydefect 0.10.1 for the correction"}, "notes": ["Only the nearest neighbours are listed, so longer bonds may be left out.", "The remaining notes are on the crystal's structure and ground state.", "r²SCAN puts Cu's and Ag's filled d levels too high, so such a compound's gap is typically 0.6 to 1.1 eV too narrow, and can close."], "caution": "Some of these results are doubtful; see the notes after them.", "values": {"host_band_gap_eV": 1.0, "stable_charges": [1, -1], "transition_levels": [{"charges": "+1/-1", "above_valence_band_eV": 0.34, "below_conduction_band_eV": 0.67}]}, "structure": {"cell": {"a": 9.905}, "sites": [["Ag", "12b", 0.3694, 0, 0.25], ["Ag", "12b", 0.8633, 0, 0.25], ["Au", "8a", 0.1245, 0.1245, 0.1245], ["Se", "8a", 0.4808, 0.4808, 0.4808], ["S", "8a", 0.2622, 0.2622, 0.2622]], "relaxed_in": "r²SCAN", "starting_structure": "a calculated one from the Materials Project"}, "ground_state": {"method": "r²SCAN", "program": "our DFT code", "energy_above_hull_meV_per_atom": 5, "magnetic_order": "none"}, "notes_on_the_results": {"notes": ["Charges from +1 to −1 were calculated, in a supercell of 48 atoms whose images lie 9.9 Å apart. There, at one mean-value k-point, away from Γ, VASP relaxed ten defect structures with PBEsol, and then, with r²SCAN, the best at each charge that the defect held. A relaxation stops, often at its first step in the second functional, once it is predicted to gain under 4 meV more in the first or 8 meV in the second, and that gain is counted. One that runs out of steps may have up to 50 meV left. The size correction (after Kumagai and Oba) uses a static permittivity of 21, from our DFT code's perturbation theory with r²SCAN. That functional gives this crystal a direct gap of only 0.49 eV, so the permittivity is a rough one, from a coarse k-mesh that avoids the points of high symmetry.", "VASP then ran HSE06 on three of the defect's structures and on the perfect cell, with the atoms held. Those are the states that were stable in r²SCAN or might become so, and the hybrid hasn't tested any other charge. The valence-band top is the perfect cell's highest level, moved by r²SCAN's step from its k-point to the true top, and the gap of 1.0 eV is HSE06's by our DFT code. These values leave out spin–orbit coupling, which widens the ground state's gap by 0.02 eV.", "As the Fermi level rises through the gap, the defect's charge goes from +1 to −1. (+1/−1) lies 0.34 eV above the valence-band top and 0.67 eV below the conduction-band bottom. It takes more than one electron at once (negative U), and there the charge 0 lies 0.31 eV higher by a hydrogen-like estimate.", "Counting from the valence-band top, the study from r²SCAN's energies, in the same gap, has (+1/−1) at 0.31 eV.", "At a charge of −1, one Ag atom nearby moves 1.0 Å towards the site, and then has 2 S at 2.55 to 2.81 Å, 3 Ag at 2.92 to 3.10 Å, 2 Se at 2.92 to 3.24 Å and 1 Au at 2.94 Å, while 2 other Ag atoms move 0.8 to 1.0 Å towards the site. At a charge of +1, one S atom nearby moves 1.7 Å towards the site, and then has 1 Se at 2.27 Å and 3 Ag at 2.54 Å."], "on_the_method": {"known_error": "This sort of defect wasn't checked systematically, but donors' levels deeper than 0.1 eV were 0.3 eV from measured ones on average, and anion vacancies' 0.5 eV."}}, "run_times": {"this_property": ["Our DFT code, HSE06 single point with band energies (24 atoms, 32 k-points, bands at 1 k-point): 2.5 min on 32 vCPUs (Intel Xeon).", "Our DFT code, r²SCAN single point with band energies (24 atoms, 32 k-points, bands at 4 k-points): 40 s on 4 vCPUs (Intel Xeon).", "Our DFT code, r²SCAN DFPT permittivity and Born charges with their ground state (24 atoms, 3×3×3 k-mesh): 20 min on 16 vCPUs (Intel Xeon).", "Our DFT code, r²SCAN DFPT Γ-point phonons with their ground state (24 atoms, 3×3×3 k-mesh): 68 min on 16 vCPUs (AMD EPYC).", "pydefect, finite-size charge corrections, 11 runs: 1 to 3 s each on 4 vCPUs, summing to 23 s.", "Its runs, timed or not, include those on the perfect crystal, and the semilocal search for the defect's structures."]}}